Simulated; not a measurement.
{"formula": "Sr2Ca6Ni", "space_group": "Fm-3m", "property": "optical response and colour of a metal", "method": {"name": "r²SCAN", "program": "dft", "known_error": "In our tests on 21 metals, its reflectance near 633 nm missed the measured one by 4 percentage points in the median, but by 19 to 28 in copper, TiN and AuAl₂, and in an earlier test by 38 in VN."}, "notes": ["The spectrum is that of independent particles, without local fields or spin–orbit coupling. The free electrons' damping isn't calculated, but taken as 0.1 eV. The transitions between bands are smeared by 0.1 eV, and their lifetimes, which would smooth peaks and dips, are left out.", "A reflectance is a flat surface's at normal incidence, and the colour is that of its mirror reflection in daylight. They and ε are means over polarisations. The film is free-standing and has that mean ε, and the sunlight is AM1.5G. The sphere is far smaller than the wavelength, and a value for a range is a mean over photon energy.", "These are the figures of the magnetic order that is given, and can change much with that order. The plasma energy and colour can be far off if the moments are false.", "The lowest plasmon is taken as the first energy at which ε₁ rises through zero with an ε₂ under 2, or under 5 if that zero is sharp. The strongest peak of energy loss can lie far higher.", "The remaining notes are on the crystal's structure and ground state.", "r²SCAN can give a metal moments that are too large, or that the real one lacks, and can choose the wrong order."], "structure": {"cell": {"a": 11.397}, "sites": [["Sr", "8c", 0.25, 0.25, 0.25], ["Ca", "24e", 0.244, 0, 0], ["Ni", "4a", 0, 0, 0]], "relaxed_in": "r²SCAN", "starting_structure": "a calculated one from the Alexandria database"}, "values": {"unscreened_plasma_energy_of_free_electrons_eV": 3.05, "lowest_plasmon_eV": 4.48, "interband_onset_eV": null, "width_of_clear_window_above_plasmon_eV": 0.0, "reflectance_percent": {"450 nm": 60, "550 nm": 69, "633 nm": 68, "650 nm": 68}, "permittivity_at_633_nm": {"ε1": -8.5, "ε2": 7.3}, "interband_ε2": {"0.5 eV": 65, "0.75 eV": 34, "1 eV": 23, "1.25 eV": 15, "1.5 eV": 12, "2 eV": 6.9, "3 eV": 2.9, "5 eV": 1.9}, "plasmonic_quality_−ε1/ε2_at_633_nm": 1.2, "colour_CIELAB": {"L*": 86, "a*": -3, "b*": 7, "C*": 8}, "sunlight_absorbed_by_an_opaque_piece_percent": 32, "daylight_through_a_10_nm_film_percent": 54, "absorption_of_a_small_sphere_in_water_um2_per_um3": {"400 to 700 nm": 62, "700 to 1350 nm": 7.5}, "mean_interband_ε2_from_800_to_2500_nm": 26}, "ground_state": {"method": "r²SCAN", "program": "dft", "energy_above_hull_meV_per_atom": 18, "magnetic_order": "ferromagnetic"}, "notes_on_the_results": {"notes": ["With the transitions between bands, the lowest plasmon lies at 4.48 eV, where the mean ε₁ rises through zero and ε₂, with the free electrons' part, is 1.4.", "Up to 8 eV, the mean ε₂ of the transitions between bands has a local peak of 2.5 at 6.0 eV. It is already over 1 at 0.3 eV, the lowest energy that is looked at, so no onset is given. It is over 1 at the plasmon, so no clear window, in which it would stay under 1, opens there.", "Between 0.5 and 5 eV, a small sphere of it in water absorbs with its most prominent peak at 3.47 eV, where its cross-section for each volume is 126 μm² per μm³ and ε is −2.2 + 2.1i. The sphere's plasmon needs ε₁ near −3.5 and a small ε₂."]}, "run_times": {"this_property": ["r²SCAN single point with independent-particle optics (9 atoms, 6×6×6 k-mesh, 195 bands, k·p interpolation between the k-points, spin-polarised): 2.6 min on 4 vCPUs (AMD EPYC)."]}}